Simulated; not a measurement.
{"formula": "Li2O", "space_group": "Fm-3m", "property": "point defect", "of": {"defect": "interstitial O"}, "method": {"name": "HSE06 supercell at one k-point, with the atoms held where r²SCAN left them after a search in PBEsol, and corrected for its size", "program": "VASP 6.6.1, with our DFT code for the band gap and the permittivities, and pydefect 0.10.1 for the correction", "known_error": "This sort of defect wasn't checked systematically, but donors' levels deeper than 0.1 eV were 0.3 eV from measured ones on average, and anion vacancies' 0.5 eV."}, "notes": ["Each charge's spin was chosen in PBEsol, at a k-point that splits degenerate levels, so a higher one may be the true one. Only the nearest neighbours are listed, so longer bonds may be left out.", "The remaining notes are on the crystal's structure and ground state.", "The gap in r²SCAN is typically 20 to 30% too narrow, by our tests."], "caution": "Some of these results are doubtful; see the notes after them.", "values": {"host_band_gap_eV": 6.66, "stable_charges": [1, 0, -2], "further_charges_may_be_stable": true, "transition_levels": [{"charges": "+1/0", "above_valence_band_eV": 0.69, "below_conduction_band_eV": 5.97}, {"charges": "0/-2", "above_valence_band_eV": 3.64, "below_conduction_band_eV": 3.02}]}, "structure": {"cell": {"a": 4.573}, "sites": [["Li", "8c", 0.25, 0.25, 0.25], ["O", "4a", 0, 0, 0]], "relaxed_in": "r²SCAN", "starting_structure": "a measured one from the Crystallography Open Database"}, "ground_state": {"method": "r²SCAN", "program": "our DFT code", "energy_above_hull_meV_per_atom": 0, "magnetic_order": "none"}, "notes_on_the_results": {"notes": ["Charges from +2 to −2 were calculated, in a supercell of 81 atoms whose images lie 9.7 Å apart. There, at one mean-value k-point, away from Γ, VASP relaxed 16 defect structures with PBEsol, and then, with r²SCAN, the best at each charge that the defect held. A relaxation stops, often at its first step in the second functional, once it is predicted to gain under 4 meV more in the first or 8 meV in the second, and that gain is counted. One that runs out of steps may have up to 50 meV left. The size correction (after Kumagai and Oba) uses a static permittivity of 7.0.", "VASP then ran HSE06 on four of the defect's structures and on the perfect cell, with the atoms held. Those are the states that were stable in r²SCAN or might become so, and the hybrid hasn't tested any other charge. The valence-band top is the perfect cell's highest level, moved by r²SCAN's step from its k-point to the true top, and the gap of 6.7 eV is HSE06's by our DFT code.", "As the Fermi level rises through the gap, the defect's charge goes from +1 to 0, then −2. (+1/0) lies 0.69 eV above the valence-band top and 5.97 eV below the conduction-band bottom. (0/−2) lies 3.64 eV above the valence-band top and 3.02 eV below the conduction-band bottom. It takes more than one electron at once, but there the charge −1 lies 0.02 eV higher, so near that a negative U isn't shown.", "Counting from the valence-band top, the study from r²SCAN's energies, in the same gap, has (+1/0) at 0.89 eV; (0/−1) at 3.37 eV; (−1/−2) at 3.82 eV.", "At a charge of −2, it has 8 Li at 1.85 Å. At a charge of 0, it has 1 O at 1.45 Å and 1 Li at 1.77 Å, and one O atom has moved 0.7 Å away from it. At a charge of +1, with one unpaired electron and 71% of the atoms' spin on two O, it has 1 O at 1.37 Å.", "At a charge of +1, HSE06 leaves a force of 1.4 eV/Å, net of any in the perfect cell, on an atom, so that state might gain up to some tenths of an eV by relaxing.", "HSE06 often makes so wide a gap too narrow, by a few tenths of an eV or, in the widest, by over 2 eV, so levels may lie further from one edge or both than is given, and one just inside the true gap may be missed."]}, "run_times": {"this_property": ["Our DFT code, r²SCAN single point (3 atoms, 7×7×7 k-mesh): 1 s on 4 vCPUs (AMD EPYC).", "Our DFT code, HSE06 single point with band energies (3 atoms, 6×6×6 k-mesh, bands at 1 k-point): 3 s on 16 vCPUs (Intel Xeon).", "Our DFT code, r²SCAN single point with band energies (3 atoms, 9×9×9 k-mesh, bands at 4 k-points): 1 s on 4 vCPUs (AMD EPYC).", "Our DFT code, r²SCAN DFPT Γ-point phonons, permittivity and Born charges with their ground state (3 atoms, 7×7×7 k-mesh): 3 s on 4 vCPUs (AMD EPYC).", "pydefect, finite-size charge corrections, 19 runs: 2 to 3 s each on 4 vCPUs, summing to 41 s.", "Its runs, timed or not, include those on the perfect crystal, and the semilocal search for the defect's structures."]}}